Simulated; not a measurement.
{"formula": "La3Ga5SiO14", "space_group": "P3", "property": "relaxed structure and formation energy", "method": {"name": "r²SCAN", "program": "dft", "known_error": "On oxides and halides in our tests, it missed measured formation enthalpies by 0.07 eV per atom and volumes by 1% on average. Its competing phases and elements may have used any of our builds. Put on one zero, their energies agreed within 0.13 meV per atom in nine of ten, but about one magnetic run in fifty ended in another state."}, "notes": ["The hull is built from a list of measured and predicted phases of these elements, in the same method. Most of those were relaxed by a learned potential and then loosely by DFT, which in a few left the potential's cell as it was.", "A label such as Ga1 counts that element's sites, in the structure's order.", "Our list of phases has no other structure of this formula, so none was compared.", "The gap in r²SCAN is typically 20 to 30% too narrow, by our tests."], "structure": {"cell": {"a": 8.182, "c": 5.086}, "sites": [["La", "3d", 0.329, 0.0819, 0], ["Ga", "1a", 0, 0, 0.4862], ["Ga", "1b", "1/3", "2/3", 1.0194], ["Ga", "3d", 0.098, 0.6648, 0.5038], ["Si", "1c", "2/3", "1/3", 0.5542], ["O", "1a", 0, 0, 0.8424], ["O", "1c", "2/3", "1/3", 0.2372], ["O", "3d", -0.0067, 0.7928, 0.3346], ["O", "3d", 0.121, 0.5078, 0.2707], ["O", "3d", 0.2122, 0.4378, 0.7992], ["O", "3d", 0.5137, 0.3811, 0.6917]], "relaxed_in": "r²SCAN", "before_relaxation": {"source": "a calculated one from the Materials Project", "space_group": "P3", "cell": {"a": 8.263, "c": 5.149}, "sites": [["La", "3d", 0.3246, 0.078, 0], ["Ga", "1a", 0, 0, 0.4691], ["Ga", "1b", "1/3", "2/3", 0.9937], ["Ga", "3d", 0.095, 0.6644, 0.4904], ["Si", "1c", "2/3", "1/3", 0.5381], ["O", "1a", 0, 0, 0.8221], ["O", "1c", "2/3", "1/3", 0.2216], ["O", "3d", 0.0195, 0.8114, 0.2989], ["O", "3d", 0.1111, 0.5207, 0.2302], ["O", "3d", 0.1947, 0.4421, 0.7582], ["O", "3d", 0.4945, 0.3533, 0.6721]]}}, "values": {"formation_energy_eV_per_atom": -2.805, "energy_above_hull_meV_per_atom": 1, "cohesive_energy_eV_per_atom": 5.87, "band_gap_eV": 4.48, "gap_is_direct": true, "least_direct_gap_eV": 4.48, "density_g_per_cm3": 5.73, "volume_Å3_per_atom": 12.82, "magnetic_order": "none", "dimensions_of_bonding": 3, "is_polar": true, "nearest_neighbours_Å": {"Si–O": 1.61, "Ga–O": 1.81, "La–O": 2.35}, "neighbours": {"La": "7 O at 2.35 to 2.76 Å [1 more O at 3.09 Å]", "Ga1": "4 O (1 at 1.81 and 3 at 1.84 Å) [GaO₄ tetrahedron, angles 104 to 115°]", "Ga2": "6 O (3 at 1.97 and 3 at 2.02 Å) [GaO₆ octahedron, angles 83 to 103°]", "Ga3": "5 O (4 at 1.82 to 1.96 and 1 at 2.43 Å) [1 more O at 2.88 Å]", "Si": "4 O (1 at 1.61 and 3 at 1.64 Å) [SiO₄ tetrahedron, angles 103 to 115°]", "O1": "1 Ga at 1.81 Å and 3 La at 2.56 Å", "O2": "1 Si at 1.61 Å and 3 La at 2.76 Å", "O3 and O5": "2 Ga at 1.82 to 1.97 Å (118 to 121° apart) and 1 La at 2.35 to 2.41 Å", "O4": "3 Ga (1 at 1.83, 1 at 2.02 and 1 at 2.43 Å, the nearest two 108° apart) and 1 La at 2.38 Å", "O6": "1 Si at 1.64 Å, 1 Ga at 1.96 Å (Si–O–Ga 126°) and 2 La at 2.65 and 2.70 Å"}, "shortest_distances_of_other_pairs_Å": {"Ga–Ga": 3.12, "Ga–Si": 3.21, "La–Si": 3.36, "La–Ga": 3.42}, "lowest_mixture_of_other_formulas": [{"formula": "Ga2O3", "space_group": "C2/m", "share_of_atoms": 0.362, "formation_energy_eV_per_atom": -2.087, "structure_is_from": "the Materials Project"}, {"formula": "La2SiO5", "space_group": "P2_1/c", "share_of_atoms": 0.348, "formation_energy_eV_per_atom": -3.604, "structure_is_from": "the Materials Project"}, {"formula": "La3Ga5O12", "space_group": "Ia-3d", "share_of_atoms": 0.29, "formation_energy_eV_per_atom": -2.747, "structure_is_from": "the Materials Project"}], "energy_above_that_mixture_meV_per_atom": 1}, "measured": ["Measured on La3Ga5SiO14 (P321): density 5.75 g/cm³ (single crystal).", "Measured on La3Ga5SiO14 (langasite, P321): density 5.7384 g/cm³ (single crystal, X-ray density, single-crystal X-ray diffraction)."], "notes_on_the_results": {"notes": ["DFT reaches this structure both by itself and after a learned potential has taken the relaxation's first steps. No distortion of lower symmetry was looked for, except any that an order of spins or orbitals brings, so the crystal may be unstable against one.", "Through its 7 O, La shares edges with 2 La, 1 Ga and 1 Si, and corners with 2 La, 8 Ga and 1 Si. Through its 4 O, Ga1 shares corners with 6 La and 3 Ga (Ga–O–Ga 121°). Through its 6 O, Ga2 shares edges with 3 La and 3 Ga, and corners with 3 Ga (Ga–O–Ga 118°). Through its 5 O, Ga3 shares an edge with 1 Ga, and corners with 6 La, 4 Ga (Ga–O–Ga 102 to 121°) and 1 Si. Through its 4 O, Si shares edges with 3 La, and corners with 3 La and 3 Ga.", "The formation energy is relative to double hcp La, α-Ga, diamond Si and O₂ molecules.", "No moments survive from a start with parallel spins.", "The band gap is direct, at Γ. The valence bands are as high at a point near k = (0.2, 0, 0), to within 0.01 eV. Here k is in the reciprocal axes of the conventional cell."]}, "run_times": {"relaxation_and_ground_state": ["The learned potential PET-MAD, first guess at the structure, which DFT may not use (23 atoms): 23 s on 4 vCPUs (AMD EPYC).", "r²SCAN single point, 2 runs (23 atoms, 36 k-points, spin-polarised): 29 to 32 s each on 4 vCPUs (AMD EPYC).", "r²SCAN single point (23 atoms, 162 k-points): 14 s on 16 vCPUs (AMD EPYC).", "r²SCAN relaxation, 2 runs (23 atoms): 10 s (24 k-points, 7 steps) and 15 s (36 k-points, 6 steps) on 16 vCPUs (AMD EPYC).", "r²SCAN single point with band energies, 2 runs (23 atoms, 36 k-points): 12 s (bands at 25 k-points) and 21 s (bands at 59 k-points) on 16 vCPUs (AMD EPYC).", "Together these used 25 vCPU-minutes."]}}